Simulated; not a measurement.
{"formula": "CaAgRhF6", "space_group": "P4_2nm", "property": "relaxed structure and formation energy", "method": {"name": "r²SCAN", "program": "dft", "known_error": "On oxides and halides in our tests, it missed measured formation enthalpies by 0.07 eV per atom and volumes by 1% on average. Its competing phases and elements may have used one too. Put on one zero, their energies agreed within 0.13 meV per atom in nine of ten, but about one magnetic run in fifty ended in another state."}, "notes": ["A learned potential took the relaxation's first steps, and DFT finished it. No distortion of lower symmetry was looked for, except any that an order of spins or orbitals brings, so the crystal may be unstable against one.", "The hull is built from a list of measured and predicted phases of these elements, in the same method. Most of those were relaxed by a learned potential and then loosely by DFT, which in a few left the potential's cell as it was.", "In our tests the cohesive energies of 22 transition metals missed by 0.4 eV per atom on average, and a compound carries its elements' errors in proportion.", "A label such as F1 counts that element's sites, in the structure's order.", "The formation energy is relative to fcc Ag, fcc Ca, fcc Rh and F₂ molecules.", "Our list of phases has no other structure of this formula, so none was compared.", "r²SCAN puts Cu's and Ag's filled d levels too high, so such a compound's gap is typically 1 to 2 eV too narrow, and can close."], "structure": {"cell": {"a": 5.111, "c": 10.268}, "sites": [["Ag", "2a", 0, 0, 0], ["Ca", "2a", 0, 0, 0.3274], ["Rh", "2a", 0, 0, 0.664], ["F", "4c", 0.1767, 0.1767, 0.5151], ["F", "4c", 0.1895, 0.1895, 0.805], ["F", "4c", 0.2251, 0.2251, 0.1721]], "relaxed_in": "r²SCAN", "before_relaxation": {"source": "a calculated one from the Alexandria database", "space_group": "P4_2nm", "cell": {"a": 5.185, "c": 10.412}, "sites": [["Ag", "2a", 0, 0, 0], ["Ca", "2a", 0, 0, 0.3267], ["Rh", "2a", 0, 0, 0.6634], ["F", "4c", 0.1764, 0.1764, 0.5136], ["F", "4c", 0.1893, 0.1893, 0.8053], ["F", "4c", 0.224, 0.224, 0.172]]}}, "values": {"formation_energy_eV_per_atom": -2.456, "energy_above_hull_meV_per_atom": 38, "cohesive_energy_eV_per_atom": 4.2, "band_gap_eV": 2.16, "gap_is_direct": true, "least_direct_gap_eV": 2.16, "density_g_per_cm3": 4.52, "volume_Å3_per_atom": 14.9, "magnetic_order": "none", "dimensions_of_bonding": 3, "is_polar": true, "nearest_neighbours_Å": {"Rh–F": 1.99, "Ca–F": 2.26, "Ag–F": 2.34}, "neighbours": {"Ag": "6 F (2 at 2.34, 2 at 2.40 and 2 at 2.43 Å) [AgF₆ octahedron, angles 69 to 103°]", "Ca": "6 F (2 at 2.26, 2 at 2.28 and 2 at 2.31 Å) [CaF₆ octahedron, angles 67 to 101°]", "Rh": "6 F at 1.99 Å [RhF₆ octahedron, angles 80 to 97°]", "F1": "1 Rh at 1.99 Å, 1 Ca at 2.31 Å and 1 Ag at 2.34 Å", "F2": "1 Rh at 1.99 Å, 1 Ca at 2.26 Å and 1 Ag at 2.43 Å", "F3": "1 Rh at 1.99 Å, 1 Ca at 2.28 Å and 1 Ag at 2.40 Å"}, "shortest_distances_of_other_pairs_Å": {"Ag–Ca": 3.36, "Ag–Rh": 3.45, "Ca–Rh": 3.46}, "lowest_mixture_of_other_formulas": [{"formula": "Ag3RhF6", "space_group": "P2_1/c", "share_of_atoms": 0.37, "formation_energy_eV_per_atom": -1.463, "structure_is_by_analogy": true}, {"formula": "CaF2", "space_group": "Fm-3m", "share_of_atoms": 0.333, "formation_energy_eV_per_atom": -4.245, "structure_is_from": "the Materials Project"}, {"formula": "RhF3", "space_group": "R-3c", "share_of_atoms": 0.296, "formation_energy_eV_per_atom": -1.811, "structure_is_from": "the Materials Project"}], "energy_above_that_mixture_meV_per_atom": 38}, "notes_on_the_results": {"notes": ["Through its 6 F, Ag shares edges with 1 Ca and 1 Rh, and corners with 4 Ca and 4 Rh. Through its 6 F, Ca shares edges with 1 Ag and 1 Rh, and corners with 4 Ag and 4 Rh. Through its 6 F, Rh shares edges with 1 Ag and 1 Ca, and corners with 4 Ag and 4 Ca.", "No moments survive from a start with parallel spins.", "The band gap is direct, at A."]}, "run_times": {"relaxation_and_ground_state": ["The learned potential PET-MAD, first guess at the structure, which DFT may not use (18 atoms): 9 s on 4 vCPUs (Intel Xeon).", "r²SCAN single point, 2 runs (18 atoms): 25 s (75 k-points, spin-polarised) and 31 s (150 k-points) on 4 vCPUs (AMD EPYC).", "r²SCAN relaxation (18 atoms, 75 k-points, 5 steps): 10 s on 16 vCPUs (AMD EPYC).", "r²SCAN single point with band energies (18 atoms, 75 k-points, bands at 43 k-points): 11 s on 16 vCPUs (AMD EPYC).", "r²SCAN single point with band energies (18 atoms, 75 k-points, bands at 17 k-points): 21 s on 4 vCPUs (AMD EPYC).", "Together these used 11 vCPU-minutes."]}}